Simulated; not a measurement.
{"formula": "Fe7Ir", "space_group": "P4/mmm", "property": "Mössbauer parameters", "of": {"nucleus": "193Ir"}, "method": {"name": "r²SCAN", "program": "dft", "known_error": "These runs use the DFT code's usual PAW data, as the ground state did."}, "notes": ["The hyperfine field rests on the calculated magnetic order, leaves out its orbital and dipolar parts, which can be as large, and isn't given as a value. It has hardly been tested at this nucleus, and may be several times off.", "Spin–orbit coupling is left out, which can move the gradients at and beside Ir. In our tests it moved some heavy elements' by next to nothing, and Bi's in Bi₂Se₃ by over half.", "The gradients are those of the magnetic state, whose order, uneven filling of the orbitals or slight distortion can give a site a gradient or an asymmetry that the structure's symmetry forbids.", "The remaining notes are on the crystal's structure and ground state.", "The magnetic orders were compared without spin–orbit coupling, which is strong on Ir, and can change which is lowest.", "r²SCAN can give a metal moments that are too large, or that the real one lacks, and can choose the wrong order."], "caution": "Some of these results are doubtful; see the notes after them.", "structure": {"cell": {"a": 4.107, "c": 5.793}, "sites": [["Fe", "1a", 0, 0, 0], ["Fe", "1b", 0, 0, 0.5], ["Fe", "1c", 0.5, 0.5, 0], ["Fe", "4i", 0, 0.5, 0.2444], ["Ir", "1d", 0.5, 0.5, 0.5]], "relaxed_in": "r²SCAN", "starting_structure": "a calculated one from the Open Quantum Materials Database"}, "values": {"sites": {"Ir": {"isomer_shift_mm_per_s": 0.88, "quadrupole_splitting_mm_per_s": 0.06, "contact_hyperfine_field_T": null}}}, "ground_state": {"method": "r²SCAN", "program": "dft", "energy_above_hull_meV_per_atom": 0, "magnetic_order": "ferromagnetic"}, "notes_on_the_results": {"notes": ["The parameters are for atoms at rest. Velocities are for the γ ray of 73 keV. The splitting has the sign of eQVzz, for the ground level's tabulated quadrupole moment Q of +751 mb (Stone, IAEA, INDC(NDS)-0833, 2021).", "At Ir, a coarser mesh of k-points changes the quadrupole splitting by 0.02 mm/s.", "So its gradient, in 10²¹ V/m², isn't given as a value: Vzz = +0.37 along c and η = 0.", "At Ir the calculation gives a contact hyperfine field of −198.1 T, counted as positive along the crystal's net spin moment.", "By Löwdin's projections in the DFT code, Ir's d orbitals hold 8.14 electrons, and dxy + dx²−y² − (dxz + dyz)/2 − dz² is +0.01, with z along the axis of Vzz. These counts move charge from anions to cations, so they compare only between sites with like neighbours, and to about 0.03 electron. A positive imbalance makes Vzz more positive, but uneven p orbitals, which aren't counted, often outweigh it.", "The isomer shift is against Ir metal, from the density at the nucleus by a straight line that is fitted to the measured shifts of 7 sites. So few sites make the known error itself unsure, and five of them are complex ions, which we calculated in salts of our own choice."]}, "run_times": {"this_property": ["r²SCAN single point with electric field gradients (8 atoms, 3,920 k-points, spin-polarised): 22 s on 16 vCPUs (AMD EPYC).", "r²SCAN single point with electric field gradients on a coarser k-mesh as a check (8 atoms, 1,936 k-points, spin-polarised): 76 s on 4 vCPUs (Intel Xeon).", "r²SCAN single point (8 atoms, 864 k-points, spin-polarised): 75 s on 4 vCPUs (AMD EPYC).", "Together these used 16 vCPU-minutes."]}}